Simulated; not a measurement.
{"formula": "Cd3Ga2Cl8", "space_group": "C2/m", "property": "spin–orbit splittings at the band edges", "method": {"name": "r²SCAN with spin–orbit coupling", "program": "dft", "known_error": "In our tests on 11 semiconductors with no atom heavier than tellurium, r²SCAN's split-off energies were typically 5% under the measured ones (in Carrier and Wei, arXiv:cond-mat/0403409), while its gaps are usually too narrow, and its spin splittings have had only one test against measurement (Sakano et al., arXiv:1205.3005)."}, "notes": ["The bands, and so the gap, were made self-consistent with spin–orbit coupling, with no atom moved.", "The crystal has an inversion, which with time reversal keeps every level twofold, so no band's spins are split.", "Coordinates of k are in the reciprocal axes of the conventional cell.", "The remaining notes are on the crystal's structure and ground state.", "The gap of a halide in r²SCAN+rVV10 is typically 25 to 35% too narrow, by our tests."], "structure": {"cell": {"a": 13.896, "b": 7.727, "c": 6.608, "beta": 90.26}, "sites": [["Cd", "2a", 0, 0, 0], ["Cd", "4h", 0, 0.2555, 0.5], ["Ga", "4i", 0.2863, 0, 0.9911], ["Cl", "4i", 0.1044, 0, 0.3367], ["Cl", "4i", 0.3885, 0, 0.641], ["Cl", "8j", 0.1048, 0.24, 0.8289]], "relaxed_in": "r²SCAN+rVV10", "starting_structure": "a calculated one from the Alexandria database"}, "values": {"r²SCAN_gap_without_the_coupling_eV": 3.0, "r²SCAN_gap_with_the_coupling_eV": 3.0, "valence_top_at": "near k = (0.8, 0.3, −0.37)", "conduction_bottom_at": "zone-boundary point k = (0, 0, 0.5)", "valence_spin_splitting_meV": 0, "valence_spin_splitting_coefficient_α_eV_Å": 0, "conduction_spin_splitting_meV": 0, "conduction_spin_splitting_coefficient_α_eV_Å": 0}, "ground_state": {"method": "r²SCAN+rVV10", "program": "dft", "energy_above_hull_meV_per_atom": 86, "magnetic_order": "none"}, "notes_on_the_results": {"notes": ["Without the coupling, neither edge is a threefold level that lies clear of the other bands, so no split-off energy is given."]}, "run_times": {"this_property": ["r²SCAN single point, 2 runs (13 atoms): 11 s (30 k-points) and 14 s (120 k-points) on 4 vCPUs.", "r²SCAN single point with band energies, 2 runs (13 atoms, 30 k-points): 8 s (bands at 68 k-points) and 10 s (bands at 54 k-points) on 16 vCPUs (Intel Xeon).", "r²SCAN single point with band energies (13 atoms, 30 k-points, bands at 25 k-points): 10 s on 4 vCPUs (AMD EPYC).", "r²SCAN+SOC single point with band energies (13 atoms, 30 k-points, with a search for the band edges over many further k-points): 24 s on 16 vCPUs (Intel Xeon).", "Together these used 14 vCPU-minutes."]}}